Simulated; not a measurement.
{"formula": "YRuF6", "space_group": "C2/m", "property": "magnetic ordering temperature, exchange couplings and magnons", "method": {"name": "r²SCAN fit to collinear orders' energies, with a classical Monte Carlo", "program": "The DFT code and UppASD 6.0.2", "known_error": "On insulators in our tests, it came within a quarter of the measured ordering temperature for 8 of 17, and was mostly too high."}, "notes": ["These values belong to the calculated collinear order, which may well not be the real one, and another order would have others.", "The couplings are from the energies of collinear orders, with the relaxed crystal held. 14 runs were made, in cells of up to 64 atoms. The k-meshes have 18 to 36 points.", "The model leaves out anisotropy, which can hold a collinear order against a small gain.", "The Curie–Weiss temperature is much rougher than an ordering temperature, and can have the wrong sign where couplings compete.", "A coupling's neighbours are the number of such pairs that an atom of its first site has, on average.", "With the same couplings, quantum spins S would have mean-field and Curie–Weiss temperatures (S + 1)/S times as large as these classical ones.", "The remaining notes are on the crystal's structure and ground state.", "r²SCAN can choose the wrong magnetic order, or give one to a crystal that really has none."], "caution": "Some of these results are doubtful; see the notes after them.", "structure": {"cell": {"a": 9.781, "b": 5.869, "c": 5.658, "beta": 124.69}, "sites": [["Y", "2a", 0, 0, 0], ["Ru", "2d", 0, 0.5, 0.5], ["F", "4i", 0.2587, 0, 0.1564], ["F", "8j", 0.0505, 0.2619, 0.314]], "relaxed_in": "r²SCAN", "starting_structure": "a calculated one from the Alexandria database"}, "values": {"neel_temperature_K": null, "mean_field_temperature_K": null, "curie_weiss_temperature_K": -4.4, "model_keeps_the_order": false, "magnon_bandwidth_meV": null, "mean_spins_with_what_they_induce_μB": {"Ru": 1.0}, "chief_couplings": [{"pair": "Ru–Ru", "distance_Å": 5.66, "neighbours": 2, "spins": "half opposed", "J_meV": -0.2}, {"pair": "Ru–Ru", "distance_Å": 5.7, "neighbours": 4, "spins": "opposed", "J_meV": 0.01}, {"pair": "Ru–Ru", "distance_Å": 5.75, "neighbours": 4, "spins": "half opposed", "J_meV": 0.01}, {"pair": "Ru–Ru", "distance_Å": 5.87, "neighbours": 2, "spins": "parallel", "J_meV": -0.37}, {"pair": "Ru–Ru", "distance_Å": 8.04, "neighbours": 2, "spins": "half opposed", "J_meV": 0.0}, {"pair": "Ru–Ru", "distance_Å": 8.15, "neighbours": 4, "spins": "half opposed", "J_meV": -0.02}]}, "ground_state": {"method": "r²SCAN", "program": "dft", "energy_above_hull_meV_per_atom": 84, "magnetic_order": "antiferromagnetic", "kind_of_order_is_decided_in_this_method": false}, "notes_on_the_results": {"notes": ["They are fitted to E = −Σ J e·e over pairs of unit vectors, so a positive J favours parallel spins. There are 6 couplings, out to 8.2 Å, which take in those of longer bonds. The fit misses the energies by 0.00 meV per spin, where those energies span 1.2 meV per spin. One of the orders lies 0.93 meV per spin below the calculated order.", "All of one atom's couplings add up to: Ru −0.78 meV. In such a sum each counts as positive where it favours this order. In the model, parallel spins lie 0.18 meV per spin above this order, with the structure held.", "Cooled in UppASD, the model ends in a spiral or canted state, 0.93 meV per spin below this order. In that state the Ru–Ru pairs at 5.66 Å that are parallel in this order have a mean cosine of −1.00, and the Ru–Ru pairs at 5.87 Å that are parallel in this order have a mean cosine of −1.00.", "In a classical Monte Carlo (UppASD) the cooled state orders at 1.9 K, against 4.2 K in mean field. Since that state isn't the collinear order that was calculated, neither of its temperatures is given as a value.", "The remaining notes are on the crystal's structure and ground state.", "The crystal's relaxation began in space group Fm-3m with 8 atoms in the primitive cell, and didn't keep that symmetry.", "The magnetic order is undecided, since the lowest states are too close to rank with confidence.", "The gap depends on the order: in r²SCAN and on the same k-points, another state, with a net moment of 1.0 μB per formula unit, has a gap that is 0.08 eV narrower.", "Without a U, the gap in r²SCAN of a compound with moments on an open d shell can be several times too narrow.", "The ground state leaves out spin–orbit coupling, which is strong on Ru, and can change or remove the moments, and with them the order and any gap."]}, "run_times": {"this_property": ["r²SCAN single point, 14 runs (spin-polarised): from 17 s (32 atoms, 36 k-points) to 84 s (64 atoms, 18 k-points) on 16 vCPUs (AMD EPYC), summing to 10 min.", "UppASD, classical Heisenberg Monte Carlo temperature scan with the model's ground state (4 spins and 36 couplings per cell, supercells of some thousands of spins): 50 s on 16 vCPUs (AMD EPYC).", "Together these used 2.9 vCPU-hours."]}}